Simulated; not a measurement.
{"formula": "CsC4O3N2H4I", "space_group": "P-1", "property": "Bader charges", "method": {"name": "r²SCAN, with Bader's analysis of the density", "program": "our DFT code", "known_error": "In our tests on over 100 crystals, our DFT code's and VASP's mean charges of an element differed by 0.01 e in the median, and by about 0.3 e at most, in perchlorates, where our DFT code's match a calculation with all the electrons."}, "notes": ["Sites are numbered by element in the order of the structure's list, and are given only where an element's atoms differ by 0.05 e or more.", "A Bader charge is not an oxidation state: in a salt it's usually smaller, and in an alloy it also counts how the atoms share the space.", "Our own script averages the atoms' charges, and gives any maximum of the density on a bond between two like atoms of a non-metal or metalloid to those atoms.", "The values leave out spin–orbit coupling.", "The remaining notes are on the crystal's structure and ground state.", "The gap in r²SCAN is typically 20 to 30% too narrow, by our tests.", "With spin–orbit coupling a gap in r²SCAN is usually too narrow, so it needn't be nearer the real one than the gap without."], "values": {"mean_charges_e": {"Cs": 0.9, "C": 1.25, "O": -1.24, "N": -1.34, "H": 0.32, "I": -0.76}, "charges_of_unlike_sites_e": {"C1": 1.53, "C2": -0.05, "C3": 2.01, "C4": 1.53, "H1": 0.12, "H2": 0.48, "H3": 0.53, "H4": 0.13}, "mean_basin_volumes_Å3": {"Cs": 38.7, "C": 5.9, "O": 19.5, "N": 14.8, "H": 4.3, "I": 57.7}}, "structure": {"cell": {"a": 7.363, "b": 7.589, "c": 9.414, "alpha": 110.54, "beta": 101.26, "gamma": 95.92}, "sites": [["Cs", "2i", 0.1745, 0.4053, 0.289], ["C", "2i", 0.2413, 0.9198, 0.6582], ["C", "2i", 0.33, 1.0003, 0.8307], ["C", "2i", 0.359, 0.2279, 0.6487], ["C", "2i", 0.3866, 0.2132, 0.9063], ["O", "2i", 0.1521, 0.7568, 0.5882], ["O", "2i", 0.393, 0.3219, 0.5721], ["O", "2i", 0.4291, 0.2981, 0.0491], ["N", "2i", 0.2764, 0.037, 0.5801], ["N", "2i", 0.3973, 0.3097, 0.8097], ["H", "2i", 0.2411, 0.9489, 0.8935], ["H", "2i", 0.233, 0.9807, 0.4596], ["H", "2i", 0.4538, 0.454, 0.8598], ["H", "2i", 0.4603, 0.9427, 0.8461], ["I", "2i", 0.1328, 0.8417, 0.1605]], "relaxed_in": "r²SCAN", "starting_structure": "a measured one from the Crystallography Open Database"}, "ground_state": {"method": "r²SCAN", "program": "our DFT code", "energy_above_hull_meV_per_atom": 79, "magnetic_order": "none"}, "notes_on_the_results": {"notes": ["The basins leave out 5% of the cell, where the density is under 0.001 electrons per bohr³."]}, "run_times": {"this_property": ["Our DFT code, r²SCAN single point with Bader charges (30 atoms, 100 k-points): 25 s on 16 vCPUs (AMD EPYC)."]}}